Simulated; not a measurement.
{"formula": "C4H5LiO2", "space_group": "C2/c", "property": "Seebeck coefficient against doping and temperature", "of": {"carriers": "holes"}, "method": {"name": "Boltzmann equation at a constant relaxation time, on HSE06's bands with spin–orbit coupling, as our own script fitted them to its levels and r²SCAN's", "program": "The DFT code and BoltzTraP2 26.3.1", "known_error": "In our only tests with gaps over 1 eV in r²SCAN, on three oxides and TiCoSb, whose gaps reach 2.2 eV, it fell short of all 14 measured coefficients, typically by a third. Our checks add no k-points between the lines that a note describes, so a value can occasionally be off by several times what they show, above all where many bands cross near an edge, as in a supercell."}, "notes": ["Each mass is that of one parabolic band with as many holes and the same conductivity or Seebeck coefficient.", "The values without an axis are for grains of all orientations side by side. In so low a symmetry the axes are the conductivity's principal ones, which are found anew at each doping and temperature.", "While one sign of carrier conducts, the coefficient depends on how the relaxation time changes with energy, and not on its length. The second set of values has scattering in proportion to the density of states, which in doped crystals missed measurements by more, nearly always falling short, and sometimes had the wrong sign.", "The highest power factor is sought among the dopings of 10¹⁷ to 10²¹ per cm³ that give the coefficient the carriers' own sign, and leave the Fermi level within 0.5 eV of the gap.", "Doping only moves the Fermi level in the static crystal's bands, which is crude at 10²¹ per cm³. Phonon drag and polarons are left out, and whether the crystal can be so doped or so heated isn't calculated.", "The remaining notes are on the crystal's structure and ground state.", "The gap in r²SCAN+rVV10 is typically 20 to 30% too narrow, by our tests."], "values": {"net_doping_per_cm3": [1e+18, 1e+19, 1e+20, 1e+21], "seebeck_coefficient_microvolt_per_K": {"300 K": [600, 402, 214, 64], "600 K": [690, 492, 296, 115], "900 K": [738, 540, 342, 155]}, "seebeck_coefficient_with_scattering_by_density_of_states_microvolt_per_K": {"300 K": [545, 347, 160, 26], "600 K": [634, 436, 241, 67], "900 K": [685, 487, 290, 108]}, "seebeck_coefficient_by_axis_microvolt_per_K": {"best conducting": {"300 K": [597, 399, 211, 63], "600 K": [688, 490, 294, null], "900 K": [738, 540, 343, 157]}, "second": {"300 K": [603, 406, 218, 65], "600 K": [692, 494, 297, 112], "900 K": [736, 538, 341, 151]}, "third": {"300 K": [602, 405, 216, 64], "600 K": [692, 494, 298, 118], "900 K": [741, 542, 345, 158]}}, "conductivity_over_relaxation_time_1e18_per_ohm_m_s": {"300 K": [0.013, 0.13, 1.2, 11], "600 K": [0.011, 0.11, 1.1, 8.9], "900 K": [0.0089, 0.089, 0.88, 7.6]}, "conductivity_over_relaxation_time_by_axis_1e18_per_ohm_m_s": {"best conducting": {"300 K": [0.02, 0.19, 1.9, 16], "600 K": [0.016, 0.16, 1.6, 13], "900 K": [0.013, 0.13, 1.3, 11]}, "second": {"300 K": [0.014, 0.14, 1.3, 12], "600 K": [0.012, 0.12, 1.2, 9.8], "900 K": [0.0097, 0.097, 0.95, 8.2]}, "third": {"300 K": [0.0055, 0.055, 0.53, 4.5], "600 K": [0.0047, 0.047, 0.46, 3.9], "900 K": [0.0039, 0.039, 0.38, 3.3]}}, "fermi_level_below_the_valence_band_top_eV": {"300 K": [-0.12, -0.06, 0.01, 0.13], "600 K": [-0.29, -0.17, -0.05, 0.11], "900 K": [-0.5, -0.32, -0.13, 0.08]}, "conductivity_mass_in_electron_masses": {"300 K": [2.2, 2.2, 2.3, 2.6], "600 K": [2.6, 2.6, 2.7, 3.2], "900 K": [3.2, 3.2, 3.2, 3.7]}, "seebeck_mass_in_electron_masses": {"300 K": [2.3, 2.3, 2.3, 2.2], "600 K": [2.3, 2.3, 2.3, 2.1], "900 K": [2.2, 2.2, 2.2, 2.1]}, "highest_power_factor_over_relaxation_time_1e10_W_per_m_K2_s": {"300 K": 7.0, "600 K": 14, "900 K": 18}, "doping_at_that_power_factor_per_cm3": {"300 K": 4e+20, "600 K": 5e+20, "900 K": 8e+20}, "seebeck_coefficient_at_that_power_factor_microvolt_per_K": {"300 K": 127, "600 K": 169, "900 K": 175}, "gap_of_these_bands_eV": 5.02}, "structure": {"cell": {"a": 21.005, "b": 5.039, "c": 8.522, "beta": 104.27}, "sites": [["Li", "8f", 0.2459, 0.1477, 0.1474], ["H", "8f", 0.0055, 0.2856, 0.1081], ["H", "8f", 0.0564, 0.0002, 0.1263], ["H", "8f", 0.0678, 0.2726, 0.0041], ["H", "8f", 0.1079, 0.4445, 0.7551], ["H", "8f", 0.1359, -0.0057, 0.3925], ["C", "8f", 0.0557, 0.2162, 0.1173], ["C", "8f", 0.1025, 0.3406, 0.2569], ["C", "8f", 0.1386, 0.2088, 0.3841], ["C", "8f", 0.1839, 0.3442, 0.5214], ["O", "8f", 0.1966, 0.4125, 0.0088], ["O", "8f", 0.2082, 0.2066, 0.6466]], "relaxed_in": "r²SCAN+rVV10", "starting_structure": "a measured one from the Crystallography Open Database"}, "ground_state": {"method": "r²SCAN+rVV10", "program": "dft", "energy_above_hull_meV_per_atom": 129, "magnetic_order": "none"}, "notes_on_the_results": {"notes": ["The bands are r²SCAN's, corrected by a fit to HSE06's own levels at 48 k-points. Near the edges the fit misses a point that is left out of it by about 12 meV, on average.", "The bands have a gap of 5.02 eV, against a gap of 4.06 eV in r²SCAN with spin–orbit coupling.", "Within 0.3 eV of their top, the valence bands have maxima at the zone-boundary point k = (1, 0, 0) (one valley) and at Γ (one valley, 0.29 eV lower). Here k is in the reciprocal axes of the conventional cell. Valleys with a barrier of under 15 meV between them count as one. Where two bands cross, the interpolation can make the crossing look like a valley.", "The sums count the calculated bands' states within 1.2 eV of the band edges, with BoltzTraP2's limit on the Fermi function's argument (fd._FD_XMAX) set to 60. For the second set, our script finds the mean squared velocity at each energy in bins of 0.005 meV, on up to eight randomly shifted k-meshes.", "BoltzTraP2 interpolated the bands from 474 k-points that symmetry leaves distinct, and misses further points near the edges by about 2 meV. The crystal's lattice planes lie up to 10.2 Å apart, so each k-point near a band edge was put on a line of 16 across the zone, at right angles to those planes. As a check, the sums were repeated with lines of half as many, and with a Fourier series that is smoother from one line to the next, each time with other random shifts. That changes the given tables of Seebeck coefficients and conductivities by 5% or less, with a coefficient's size taken as at least 86 μV/K and at most 500. Any that it changes by over 5%, or doesn't give, is null, as is an axis's coefficient wherever its conductivity is. So is any mass or power factor that rests on one, or itself changes by over 10%, or whose best doping isn't settled.", "The remaining notes are on the crystal's structure and ground state.", "Its volume ends 8% smaller than in the measured structure from which it began. The calculation leaves out thermal and zero-point expansion."]}, "run_times": {"this_property": ["r²SCAN single point, 2 runs (48 atoms): 9 s (24 k-points) and 14 s (96 k-points) on 16 vCPUs (AMD EPYC).", "r²SCAN single point with band energies, 3 runs (48 atoms, 24 k-points): from 9 s (bands at 26 k-points) to 16 s (bands at 61 k-points) on 16 vCPUs (AMD EPYC), summing to 39 s.", "r²SCAN+SOC single point with band energies, 4 runs (48 atoms, 24 k-points): from 12 s (bands at 6 k-points) to 66 s (bands at 90 k-points) on 16 vCPUs (AMD EPYC), summing to 1.9 min.", "Gaussian-process model of a hybrid's correction to the bands, 4 runs: 1 to 2 s each on 4 vCPUs, summing to 5 s.", "HSE06+SOC single point with band energies, 3 runs (48 atoms, 10 k-points, light settings): from 74 s (bands at 12 k-points) to 1.7 min (bands at 18 k-points) on 32 vCPUs (AMD EPYC), summing to 4.3 min.", "r²SCAN+SOC single point with band energies, 4 runs (48 atoms, 24 k-points): from 1.9 min to 3.2 min (both of those: bands at 98 k-points) on 16 vCPUs (Intel Xeon), summing to 9.7 min.", "BoltzTraP2, band interpolation and Boltzmann transport, 3 runs (48 atoms, 15 bands): from 28 s (242 irreducible k-points) to 33 s (474 irreducible k-points) on 4 vCPUs (AMD EPYC), summing to 93 s.", "BoltzTraP2, band interpolation and search for valleys (48 atoms, 15 bands, 90 irreducible k-points): 4 s on 4 vCPUs (AMD EPYC).", "Together these used 5.8 vCPU-hours."]}}